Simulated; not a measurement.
{"formula": "CeBr2", "space_group": "R3m", "property": "magnetic ground state among collinear orders", "method": {"name": "r²SCAN+rVV10", "program": "dft", "known_error": "On compounds of Ce, Yb and the actinides in our tests, it told rightly whether a magnet has a net moment or is an antiferromagnet in 29 of 41, and gave moments to 30 of 43 that have no magnetic order. Its competing phases and elements may have used any of our builds. Put on one zero, their energies agreed within 0.13 meV per atom in nine of ten, but about one magnetic run in fifty ended in another state."}, "notes": ["The moments are spins alone, and a site's is that within a sphere whose radius is about 0.4 of its atom's shortest bond.", "r²SCAN leaves the 4f electron of trivalent Ce at the Fermi level, which can make an insulator a metal. A partly filled 4f shell has several states in r²SCAN, and a calculation can end in one that is up to 0.1 eV per atom above the lowest.", "Beside the open 4f shell of trivalent Ce, Eu or Yb, the gap in r²SCAN+rVV10 usually opens at the 4f levels, and was 4 to 8 times too narrow in our tests on five oxides.", "The moment on Ce is the spin alone, without the orbital moment, which opposes the spin and is usually larger."], "caution": "Some of these results are doubtful; see the notes after them.", "values": {"magnetic_order": "ferromagnetic", "kind_of_order_is_decided_in_this_method": false, "net_moment_μB_per_formula_unit": 2.0, "magnetisation_T": 0.24, "site_moments_μB": {"Ce": 1.37}, "list_of_orders_from_another_structure_or_filling": [{"order": "parallel spins", "energy_meV_per_magnetic_atom": 0}, {"order": "spins opposed in none of the Ce–Ce pairs at 4.03 Å and all at 7.32 Å", "energy_meV_per_magnetic_atom": 0.2}, {"order": "spins opposed in half of the Ce–Ce pairs at 4.03 Å and 2/3 at 7.32 Å", "energy_meV_per_magnetic_atom": 88}, {"order": "spins opposed in all of the Ce–Ce pairs at 4.03 Å and 2/3 at 7.32 Å", "energy_meV_per_magnetic_atom": 113}]}, "structure": {"cell": {"a": 4.047, "c": 20.812}, "sites": [["Ce", "3a", 0, 0, 0], ["Br", "3a", 0, 0, 0.2414], ["Br", "3a", 0, 0, 0.4253]], "relaxed_in": "r²SCAN+rVV10", "starting_structure": "a calculated one from the Open Quantum Materials Database"}, "ground_state": {"method": "r²SCAN+rVV10", "program": "dft", "energy_above_hull_meV_per_atom": 5}, "notes_on_the_results": {"notes": ["By their coarse meshes of k-points, the list's energies can be several meV off.", "The runs in the list of orders had another structure, spin state or filling of the orbitals than the ground state, so their energies don't measure the coupling of its spins.", "The magnetic order is undecided, since the lowest states are too close to rank with confidence. One of them has opposed spins and no net moment, and the values are for another.", "This is the lowest state found from 15 collinear starts. The list's distances and energies, per Ce, are from rougher runs with fewer k-points, on one structure close to the final one. With the two compared states relaxed and with the full k-points, the best other state lies 0.3 meV per Ce higher. The list leaves out further states, from +113 up.", "Parallel spins gain 192 meV per Ce on leaving the crystal's symmetry, under which the electrons share a degenerate level's orbitals equally. That comes from filling some of those orbitals rather than others, together with the distortion, and mostly from the filling if the atoms hardly move.", "Spin–orbit coupling, which the search of orders leaves out, splits an f shell's levels by itself, so the real crystal may gain nothing by distorting.", "A distortion to a lower symmetry strains the crystal by up to 0.7%, which is averaged out in the structure that is given. Before that averaging, Ce has 6 Br (2 at 3.00 and 4 at 3.03 Å)."]}}